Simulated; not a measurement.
{"step": "Mo((CH3)3CN)2Cl2* + H* → Mo((CH3)3CN)2Cl* + HCl*", "face": "Mo(110)", "about": "Part of a network of reactions for the thermal atomic layer deposition of Mo on itself. The slab was cut from the crystal at rev-vdW-DF2's lattice (a = 3.149 Å), and is 6.7 Å thick, with its lowest 50% of atoms held. In rev-vdW-DF2's tests of this slab with Cl, CO and an adatom, a finer k-mesh than the energies' moved an energy of adsorption by up to 0.03 eV (1.5%), a wider cell (where the site was the same) by 0.02 eV (0.8%), and more held layers by 0.02 eV (0.9%), where the percentages are of those energies' mean size. ", "method": "Plane-wave PAW DFT in our DFT code. rev-vdW-DF2 made the structures and vibrations, from starts that learned potentials proposed, and r²SCAN+rVV10, optB88-vdW and RPBE are single points on those structures. optB88-vdW is close kin to rev-vdW-DF2, so their agreement shows little, and RPBE has no dispersion, so it binds large fragments too weakly. A star marks what is adsorbed. Each fragment is alone in its cell on a clean face, where a film that grows is crowded and rough. Energies are electronic, with no zero-point energy unless they say so. The slab is Mo100, with its lowest 50 atoms held, in a cell of 1.75 nm² by 25 Å, with a dipole correction. Its k-mesh is 2×2 shifted for structures and 3×3 for energies, which are extrapolated from a Gaussian smearing of 0.2 eV. Each energy had a search for lower electronic states. rev-vdW-DF2's also tested for a magnet, and the other methods have spin only where it found one. Wavenumbers are with the slab held still, so by the reduced mass the stretch of a bond to one of its atoms is too low, by up to about half where that atom is much the lighter. Reactants and products are each at their lowest found, and apart, from runs that aren't among those timed here. For a metal complex that any cycle doses, a whole silane, H2, O2, O3 and N2O, that is only among the forms in which it lands from the gas. Atoms count as bonded within 1.22 times the sum of their covalent radii plus 0.1 Å, and hollows of different stacking aren't told apart.", "search": "The learned potential PET-MAD began 36 scans and 80 guesses with the bonds half made, and refined the lowest. A second search began from a low pose of Mo((CH3)3CN)2Cl2* that DFT had relaxed. DFT tried 1 of the lowest paths, and a lower one may exist. Moves between sites and conformers are taken to be faster than the step. One calculator jumped between all these structures, which is the likely cause of any warning on its trajectory's energy.", "known_errors": ["Against 15 barriers of small molecules on Ru, Rh, Ir and NiAl, derived from measurements (three are those of functionals that match molecular beams, one of them RPBE), the mean absolute error was 0.41 eV (46% of the mean size) in rev-vdW-DF2, 0.50 (55%) in r²SCAN+rVV10, 0.35 (39%) in optB88-vdW and 0.16 (18%) in RPBE. On average rev-vdW-DF2 put the 7 from the gas 0.56 eV (77%) too low, the 5 splittings on the surface 0.29 eV (31%) too low and the 3 recombinations 0.28 eV (22%) too high. In rev-vdW-DF2, 29 differences between them of over 0.2 eV (0.87 on average) were 58% off, and 86% had the right sign. So rev-vdW-DF2 missed our pass mark (0.2 eV and 25%, with differences under 50% off and 85% right in sign). RPBE met it. Trends between faces are barely tested. No measured case had a halogen, a precursor or a large ligand, or was on Mo or a silicide.", "In all 26 whole reactions that were checked against tabulated enthalpies (of metal halides, carbonyls and RuO₄), all four methods put the way from the gaseous precursor to the film too far uphill, by a mean 1.6 to 1.9 eV a molecule (47% to 57% of the mean size). Their spread doesn't show this error, and how it's shared among the steps is unknown.", "A random 162 steps were searched again on PET-MAD alone, about three times as hard and from another seed. In rev-vdW-DF2 its top was over 0.1 eV lower (about 14% of a typical barrier) in 24, and that much higher in 11. Only 10 of the lower ones were converged saddles that lead to the products, and those were at most 0.5 eV lower.", "As a test of the program alone, VASP made r²SCAN+rVV10 single points on the same structures for 1099 steps of smaller fragments without spin. Its barriers differed from our DFT code's by a mean 0.004 eV (0.6% of their mean size), and by at most 0.03."], "outcome": "On the lowest proposed path DFT couldn't converge this step's saddle, so the barrier is only an estimate, which may be too high or too low. The top is no stationary point: DFT relaxed it with its reacting coordinates held where PET-MAD's path was highest, and with springs on any other bond within the adsorbate that was about to part. ", "reaction_energy_eV": {"rev-vdW-DF2": 2.33, "r²SCAN+rVV10": 2.5, "optB88-vdW": 2.37, "RPBE": 2.15, "range": "0.35 eV, 15% of their mean size (0.17 eV without RPBE)", "signs": "agree"}, "in_rev-vdW-DF2": {"apart": {"Mo((CH3)3CN)2Cl2*": "Mo to 3 Mo; N to 1 Mo (×2); Cl to 3 Mo (×2)", "H*": "H to 3 Mo", "Mo((CH3)3CN)2Cl*": "Mo to 4 Mo; N to 1 Mo; N to 2 Mo; Cl to 2 Mo", "HCl*": "Cl to 1 Mo"}, "at_the_top": {"bonds_to_the_slab_Å": {"Mo1–Mo(s)": [2.53, 2.57, 2.62, 3.16], "N15–Mo(s)": [2.0], "N29–Mo(s)": [2.18, 2.23, 2.34], "Cl30–Mo(s)": [2.63, 2.64], "Cl31–Mo(s)": [2.64, 2.76, 2.87], "H32–Mo(s)": [2.1, 2.12, 2.14]}, "own_bonds_Å": {"C2–C6": 1.53, "C6–C7": 1.54, "C6–C11": 1.54, "Mo1–N15": 1.96, "C6–N15": 1.47, "Mo1–C16": 2.66, "C16–C20": 1.54, "C20–C21": 1.53, "C20–C25": 1.53, "Mo1–N29": 2.15, "C20–N29": 1.53, "Mo1–Cl30": 2.71, "Cl31–H32": 1.47}, "bader_charge_e": -2.18, "bader_charges_e": {"Mo1": 0.82, "C2": -0.01, "C6": 0.37, "C7": 0.02, "C11": 0.02, "N15": -1.14, "C16": -0.05, "C20": 0.31, "C21": -0.0, "C25": -0.03, "N29": -1.21, "Cl30": -0.62, "Cl31": -0.49}, "work_function_eV": {"clean": 4.84, "with_it": 3.81}, "d_band_centre_of_the_bonded_atoms_when_clean_eV": -0.2, "largest_move_of_a_slab_atom_Å": 0.25, "wavenumbers_cm-1": "393i 162i 39 59 65 75 83 96 98 121 125 141 142 152 192 194 197 207 217 234 241 255 264 278 289 310 321 336 351 363 369 376 387 465 483 506 512 524 586 729 772 811 872 880 893 897 915 920 977 980 985 991 1006 1099 1123 1143 1180 1190 1190 1203 1289 1307 1323 1339 1358 1362 1390 1398 1403 1414 1418 1422 1432 1435 1441 1448 1454 1461 2697 2746 2797 2858 2902 2936 2937 2943 2943 2968 2973 2980 2986 2993 3004 3011 3012 3013", "structure_Å": "Mo1 0.00 0.00 1.98; C2 -2.86 -3.21 2.96; H3 -3.68 -2.54 2.64; H4 -2.64 -3.97 2.17; H5 -3.21 -3.79 3.82; C6 -1.59 -2.42 3.29; C7 -1.87 -1.56 4.54; H8 -2.16 -2.19 5.39; H9 -0.97 -0.99 4.83; H10 -2.68 -0.84 4.33; C11 -0.45 -3.42 3.57; H12 0.48 -2.90 3.84; H13 -0.24 -4.03 2.67; H14 -0.73 -4.10 4.38; N15 -1.21 -1.53 2.19; C16 1.68 0.04 4.03; H17 0.99 0.87 4.23; H18 2.16 -0.21 5.00; H19 1.14 -0.89 3.75; C20 2.74 0.39 2.97; C21 3.38 1.73 3.34; H22 4.21 1.97 2.65; H23 2.65 2.55 3.30; H24 3.80 1.68 4.36; C25 3.78 -0.73 2.96; H26 4.59 -0.49 2.23; H27 4.29 -0.82 3.93; H28 3.33 -1.70 2.71; N29 2.07 0.46 1.60; Cl30 -0.08 2.69 2.33; Cl31 -3.65 2.19 2.19; H32 -4.49 3.01 1.31; Mo(s) -1.36 -1.27 0.21; Mo(s) -2.14 1.32 0.06; Mo(s) 1.49 -1.13 0.15; Mo(s) 0.65 1.52 0.07; Mo(s) 3.29 1.38 0.04; Mo(s) -0.39 4.00 0.07; Mo(s) -4.92 1.42 0.01; Mo(s) -3.13 3.99 0.01; Mo(s) -5.84 4.00 -0.02"}}, "notes": ["Whatever has over nine atoms other than H is in a wider cell than the rest. Each energy is taken against its own cell's clean slab.", "In r²SCAN+rVV10 the top lies below the reactants or the products, so the barrier is only the rise to the higher of those."], "run_times": ["a search for a fragment's poses with the learned potential PET-MAD (131 atoms): 2,173 s on 16 vCPUs (AMD EPYC).", "a search for a step's saddles with the learned potential PET-MAD, 2 runs (132 atoms): 2,345 to 4,371 s each on 16 vCPUs (AMD EPYC).", "rev-vdW-DF2 search for a saddle and its ends in our DFT code, with the learned potential PET-MAD choosing the steps, 2 runs (132 atoms): 1,775 to 6,939 s each on 16 vCPUs (AMD EPYC).", "rev-vdW-DF2 relaxation of a slab in our DFT code (100 atoms): 112 s on 16 vCPUs (AMD EPYC).", "rev-vdW-DF2 single point on a slab in our DFT code, with a search for lower electronic states, 3 runs (100 to 132 atoms): 64 to 1,019 s each on 16 vCPUs (AMD EPYC).", "r²SCAN+rVV10 single point on a slab in our DFT code, with a search for lower electronic states, 2 runs (100 to 132 atoms): 253 to 680 s each on 16 vCPUs (AMD EPYC, Intel Xeon).", "optB88-vdW single point on a slab in our DFT code, with a search for lower electronic states, 2 runs (100 to 132 atoms): 78 to 181 s each on 16 vCPUs (AMD EPYC).", "RPBE single point on a slab in our DFT code, with a search for lower electronic states, 2 runs (100 to 132 atoms): 63 to 134 s each on 16 vCPUs (AMD EPYC).", "rev-vdW-DF2 force constants of an adsorbate by finite differences in our DFT code, 6 runs (132 atoms): 1,412 to 1,991 s each on 16 vCPUs (AMD EPYC)."]}